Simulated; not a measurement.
{"formula": "Ba(SH)2", "space_group": "P-3m1", "property": "electric field gradients and quadrupole couplings", "method": {"name": "r²SCAN+rVV10", "program": "dft", "known_error": "In our tests on 74 crystals, 83 quadrupole couplings of various elements lay typically 10% from the measured ones, and within 25% four times in five, though small ones can be far off."}, "notes": ["The gradients are for atoms at rest. Vzz is the tensor's principal value of largest size. A coupling is the size of eQVzz/h, for the isotope's tabulated quadrupole moment Q (Stone, IAEA, INDC(NDS)-0833, 2021).", "Our tests had no ²H.", "The remaining notes are on the crystal's structure and ground state.", "The gap in r²SCAN+rVV10 is typically 20 to 30% too narrow, by our tests."], "structure": {"cell": {"a": 4.946, "c": 5.799}, "sites": [["Ba", "1a", 0, 0, 0], ["H", "2d", "1/3", "2/3", 0.4728], ["S", "2d", "1/3", "2/3", 0.2412]], "relaxed_in": "r²SCAN+rVV10", "starting_structure": "a calculated one, made by putting other elements into a structure from the Materials Project or the Crystallography Open Database and relaxing it with the learned potential PET-OMat"}, "values": {"sites": {"Ba": {"Vzz_1e21_V_per_m2": 8.09, "asymmetry": 0.0, "isotope": "137Ba", "quadrupole_coupling_size_MHz": 46.2, "highest_NQR_line_MHz": 23.1}, "H": {"Vzz_1e21_V_per_m2": 2.27, "asymmetry": 0.0, "isotope": "2H", "quadrupole_coupling_size_MHz": 0.157, "highest_NQR_line_MHz": 0.118}, "S": {"Vzz_1e21_V_per_m2": 16.8, "asymmetry": 0.0, "Vzz_axis": "along c (towards a neighbouring H)", "isotope": "33S", "quadrupole_coupling_size_MHz": 28.2, "highest_NQR_line_MHz": 14.1}}}, "ground_state": {"method": "r²SCAN+rVV10", "program": "dft", "energy_above_hull_meV_per_atom": 71, "magnetic_order": "none"}, "notes_on_the_results": {"notes": ["By Löwdin's projections, S's p orbital along the axis of Vzz holds 1.22 electrons, and the two across it 1.77 each on average. These counts move charge from anions to cations, so they compare only between sites with like neighbours, and to about 0.03 electron. In our tests such counts followed large changes of a gradient, but not always those of about 10%.", "The remaining notes are on the crystal's structure and ground state.", "The crystal lies 71 meV per atom above another structure of this formula, one from our own calculations in space group P2_1/c."]}, "run_times": {"this_property": ["r²SCAN+rVV10 single point with electric field gradients (5 atoms, 448 k-points): 7 s on 4 vCPUs (Intel Xeon).", "r²SCAN+rVV10 single point (5 atoms, 448 k-points): 7 s on 4 vCPUs (Intel Xeon).", "Together these used 56 vCPU-seconds."]}}